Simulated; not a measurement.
{"formula": "AgZnGaSe3", "space_group": "Cm", "property": "electronic permittivity and Born charges", "method": {"name": "HSE06 perturbation theory, with the ions held, on the structure from r²SCAN+rVV10", "program": "dft", "known_error": "In our tests of HSE06 on 19 crystals without moments, the electronic permittivity was typically 2% from the measured one, and at worst 35% too low."}, "notes": ["The structure's stability wasn't tested in HSE06.", "The remaining notes are on the crystal's structure and ground state.", "r²SCAN+rVV10 puts Cu's and Ag's filled d levels too high, so such a compound's gap is typically 0.6 to 1.1 eV too narrow, and can close."], "caution": "Some of these results are doubtful; see the notes after them.", "values": {"electronic_permittivity": null, "refractive_index": null, "principal_refractive_indices": null, "birefringence": null, "reflectance_below_the_gap": null, "electronic_polarisability_Å3_per_formula_unit": null, "electronic_permittivity_tensor": null, "born_charges_e": null}, "structure": {"cell": {"a": 13.524, "b": 3.984, "c": 5.9, "beta": 116.03}, "sites": [["Ag", "2a", 0, 0, 0], ["Zn", "2a", 0.3318, 0, 0.345], ["Ga", "2a", 0.6635, 0, 0.6589], ["Se", "2a", 0.1752, 0, 0.9169], ["Se", "2a", 0.4972, 0, 0.2873], ["Se", "2a", 0.8212, 0, 0.5713]], "relaxed_in": "r²SCAN+rVV10", "starting_structure": "a calculated one, made by putting other elements into a structure from the Materials Project or the Crystallography Open Database and relaxing it with the learned potential PET-OMat"}, "ground_state": {"method": "r²SCAN+rVV10", "program": "dft", "energy_above_hull_meV_per_atom": 21, "magnetic_order": "none"}, "notes_on_the_results": {"notes": ["The numbers that follow are only as calculated, and are too unsure to count as results. The response to a field didn't converge with the k-points of our usual mesh, and no finer one was run.", "Electronic permittivity ε∞, with the ions held: 6.42 along b, and from 6.47 to 6.54 in the plane of a and c, with a mean of 6.47. Well below the gap and above the vibrations, the mean gives a refractive index of 2.544, and the birefringence is 0.023.", "Born charges in e, as means over directions: Ag +1.11, Zn +2.13, Ga +2.67 (principal values +2.41, +2.68 and +2.93), Se1 −2.07 (principal values −2.61, −2.24 and −1.37), Se2 −1.86 (principal values −2.46, −1.72 and −1.39), Se3 −1.98 (principal values −2.39, −2.03 and −1.52).", "Where the gap without exact exchange is narrow or closed, as it is here, HSE06's electronic permittivity can be far off."]}, "run_times": {"this_property": ["HSE06 single point (6 atoms, 60 k-points): 16 s on 16 vCPUs (AMD EPYC).", "HSE06 DFPT permittivity and Born charges with their ground state (6 atoms, 60 k-points): 2.4 h on 16 vCPUs (AMD EPYC).", "Together these used 39 vCPU-hours."]}}